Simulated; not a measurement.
{"material": "amorphous Zr₀.₇Ti₀.₃O₂ on GaN", "family": "amorphous insulators on GaN and silicon carbide", "design": {"channel": "GaN", "host": "Zr", "guest": "Ti", "share": 0.3, "nitrogen": 0}, "what": "one periodic stack of amorphous Zr₀.₇Ti₀.₃O₂ and GaN(0001), with two interfaces", "formula": "Ga120Ti11Zr25H18N120O81", "method": "Quenched from the melt with the learned potential PET-MAD, and partly relaxed in r²SCAN with the channel's inner planes held. The barriers use this stack's line-up, HSE06 edges for the channel, and dielectric-dependent PBE0 edges for the vibrating glass. The channel is two mirrored halves, whose backs are capped with hydrogen and face each other across a gap.", "check_against_measurements": {"summary": "Barriers for holes were compared with 18 photoemission values from three groups, mostly of simple oxides on GaN. A change of insulator within one group's values was 0.63 eV off, against 1.03 eV for predicting no change, but among the metal oxides alone it was hardly better than predicting no change. Barriers for electrons failed the same check (1.6 eV off, no better than no change), and oxynitrides, the interface's own dipole and the other properties are unchecked.", "properties": {"barrier for holes": {"bar": "missed, with an error in a change of 0.63 eV, where 0.5 was allowed and predicting no change gives 1.03", "least_change_taken_as_resolved": "0.65 eV"}}, "failed": {"barrier for electrons": "an error in a change of 1.63 eV, against a bar of 0.50 and 1.60 for predicting no change"}}, "known_limit": "Against 12 measured cases on GaN and SiC, ten of this method's conduction edges were within about 0.8 eV, as often high as low. MgO's was about 3 eV too low, and that of an oxide of Al and Ti 1.5 eV too high. So a change in the barrier for electrons between insulators was no better than predicting none.", "caveats": ["By our own rule, a cell is partly crystallised if its cations' strongest Bragg peak is over half a perfect crystal's. Glassy ones have 0.15 to 0.4 of it, and some lie between.", "The hybrid's gaps of these glasses can miss those of real films by about 2 eV either way. Silica's is 9.9 eV against a measured 8.9 (Afanas'ev and Stesmans, 2000), and MgO's barriers on GaN are 2.3 eV for holes and 0.1 for electrons, against a measured 1.2 and 2.8 (Supardan and colleagues, 2019)."], "against_photoemission": "This very pair wasn't compared. In the check's ZrO₂ on GaN, the insulator's conduction edge over the channel's valence edge is 0.32 eV below one group's measured value, and the barrier for holes is 0.75 eV above one group's measured value. This design may miss by another amount.", "quench_ps": 13.8, "partly_crystallised": false, "strongest_bragg_peak_of_the_cations": 0.242, "barriers_ev": {"electrons": 1.1, "holes": 0.72}, "r2scan_gap_at_one_k_point_ev": 2.27, "largest_force_left_ev_angstrom": 0.274, "structure_from_learned_potential": {"lattice_angstrom": [[9.567, 5.524, 0.0], [-9.567, 5.524, 0.0], [0.0, 0.0, 45.473]], "sites_fractional": [["Ga", 0.9982, 0.5028, 0.6154], ["Ga", 0.1616, 0.8347, 0.6173], ["Ga", 1.0, 0.0029, 0.6164], ["Ga", 0.1643, 0.3334, 0.6167], ["Ga", 0.327, 0.6684, 0.6155], ["Ga", 0.329, 0.1671, 0.6167], ["Ga", 0.4992, 0.501, 0.6192], ["Ga", 0.6587, 0.8331, 0.6133], ["Ga", 0.494, 0.0004, 0.6159], ["Ga", 0.6648, 0.3369, 0.6192], ["Ga", 0.8276, 0.6708, 0.616], ["Ga", 0.8317, 0.1693, 0.6205], ["N", 0.1616, 0.669, 0.6018], ["N", 0.3275, 0.0007, 0.6025], ["N", 0.1655, 0.1688, 0.6017], ["N", 0.3327, 0.5019, 0.6041], ["N", 0.492, 0.8349, 0.6007], ["N", 0.4985, 0.3343, 0.6042], ["N", 0.6594, 0.6653, 0.6016], ["N", 0.8306, 0.0035, 0.6042], ["N", 0.6656, 0.1694, 0.6047], ["N", 0.8294, 0.5023, 0.6034], ["N", 0.9969, 0.835, 0.6022], ["N", 0.9965, 0.3331, 0.6035], ["Ga", 0.1661, 0.6674, 0.5594], ["Ga", 0.3322, 0.9999, 0.5599], ["Ga", 0.1669, 0.1668, 0.5595], ["Ga", 0.334, 0.5002, 0.5605], ["Ga", 0.4984, 0.8336, 0.5588], ["Ga", 0.5002, 0.3337, 0.5607], ["Ga", 0.6654, 0.6656, 0.5594], ["Ga", 0.8338, 0.0015, 0.5604], ["Ga", 0.6672, 0.1674, 0.5609], ["Ga", 0.8324, 0.5001, 0.5602], ["Ga", 0.0, 0.8336, 0.5598], ["Ga", 0.9993, 0.3326, 0.5603], ["N", 0.0, 0.5, 0.5458], ["N", 0.1667, 0.8333, 0.5458], ["N", 0.0, 0.0, 0.5458], ["N", 0.1667, 0.3333, 0.5458], ["N", 0.3333, 0.6667, 0.5458], ["N", 0.3333, 0.1667, 0.5458], ["N", 0.5, 0.5, 0.5458], ["N", 0.6667, 0.8333, 0.5458], ["N", 0.5, 0.0, 0.5458], ["N", 0.6667, 0.3333, 0.5458], ["N", 0.8333, 0.6667, 0.5458], ["N", 0.8333, 0.1667, 0.5458], ["Ga", 0.0, 0.5, 0.5028], ["Ga", 0.1667, 0.8333, 0.5028], ["Ga", 0.0, 0.0, 0.5028], ["Ga", 0.1667, 0.3333, 0.5028], ["Ga", 0.3333, 0.6667, 0.5028], ["Ga", 0.3333, 0.1667, 0.5028], ["Ga", 0.5, 0.5, 0.5028], ["Ga", 0.6667, 0.8333, 0.5028], ["Ga", 0.5, 0.0, 0.5028], ["Ga", 0.6667, 0.3333, 0.5028], ["Ga", 0.8333, 0.6667, 0.5028], ["Ga", 0.8333, 0.1667, 0.5028], ["N", 0.1667, 0.6667, 0.4887], ["N", 0.3333, 1.0, 0.4887], ["N", 0.1667, 0.1667, 0.4887], ["N", 0.3333, 0.5, 0.4887], ["N", 0.5, 0.8333, 0.4887], ["N", 0.5, 0.3333, 0.4887], ["N", 0.6667, 0.6667, 0.4887], ["N", 0.8333, 1.0, 0.4887], ["N", 0.6667, 0.1667, 0.4887], ["N", 0.8333, 0.5, 0.4887], ["N", 0.0, 0.8333, 0.4887], ["N", 1.0, 0.3333, 0.4887], ["Ga", 0.1667, 0.6667, 0.4457], ["Ga", 0.3333, 1.0, 0.4457], ["Ga", 0.1667, 0.1667, 0.4457], ["Ga", 0.3333, 0.5, 0.4457], ["Ga", 0.5, 0.8333, 0.4457], ["Ga", 0.5, 0.3333, 0.4457], ["Ga", 0.6667, 0.6667, 0.4457], ["Ga", 0.8333, 1.0, 0.4457], ["Ga", 0.6667, 0.1667, 0.4457], ["Ga", 0.8333, 0.5, 0.4457], ["Ga", 0.0, 0.8333, 0.4457], ["Ga", 1.0, 0.3333, 0.4457], ["N", 0.0, 0.5, 0.4316], ["N", 0.1667, 0.8333, 0.4316], ["N", 0.0, 0.0, 0.4316], ["N", 0.1667, 0.3333, 0.4316], ["N", 0.3333, 0.6667, 0.4316], ["N", 0.3333, 0.1667, 0.4316], ["N", 0.5, 0.5, 0.4316], ["N", 0.6667, 0.8333, 0.4316], ["N", 0.5, 0.0, 0.4316], ["N", 0.6667, 0.3333, 0.4316], ["N", 0.8333, 0.6667, 0.4316], ["N", 0.8333, 0.1667, 0.4316], ["Ga", 0.0, 0.5, 0.3886], ["Ga", 0.1667, 0.8333, 0.3886], ["Ga", 0.0, 0.0, 0.3886], ["Ga", 0.1667, 0.3333, 0.3886], ["Ga", 0.3333, 0.6667, 0.3886], ["Ga", 0.3333, 0.1667, 0.3886], ["Ga", 0.5, 0.5, 0.3886], ["Ga", 0.6667, 0.8333, 0.3886], ["Ga", 0.5, 0.0, 0.3886], ["Ga", 0.6667, 0.3333, 0.3886], ["Ga", 0.8333, 0.6667, 0.3886], ["Ga", 0.8333, 0.1667, 0.3886], ["N", 0.1667, 0.6667, 0.3745], ["N", 0.3333, 1.0, 0.3745], ["N", 0.1667, 0.1667, 0.3745], ["N", 0.3333, 0.5, 0.3745], ["N", 0.5, 0.8333, 0.3745], ["N", 0.5, 0.3333, 0.3745], ["N", 0.6667, 0.6667, 0.3745], ["N", 0.8333, 1.0, 0.3745], ["N", 0.6667, 0.1667, 0.3745], ["N", 0.8333, 0.5, 0.3745], ["N", 0.0, 0.8333, 0.3745], ["N", 1.0, 0.3333, 0.3745], ["H", 0.3333, 1.0, 0.352], ["H", 0.1667, 0.1667, 0.352], ["H", 0.3333, 0.5, 0.352], ["H", 0.5, 0.8333, 0.352], ["H", 0.6667, 0.6667, 0.352], ["H", 0.6667, 0.1667, 0.352], ["H", 0.8333, 0.5, 0.352], ["H", 0.0, 0.8333, 0.352], ["H", 1.0, 0.3333, 0.352], ["Ga", 0.9979, 0.4936, 0.9987], ["Ga", 0.1669, 0.8318, 0.0021], ["Ga", 0.0034, 0.9985, 0.9976], ["Ga", 0.1643, 0.3309, 0.9978], ["Ga", 0.3277, 0.6624, 0.0026], ["Ga", 0.3344, 0.1666, 0.9971], ["Ga", 0.4944, 0.4968, 0.9986], ["Ga", 0.6676, 0.8328, 0.0062], ["Ga", 0.503, 0.0045, 0.9997], ["Ga", 0.6653, 0.3369, 0.0003], ["Ga", 0.8417, 0.669, 0.9985], ["Ga", 0.8357, 0.1664, 0.9987], ["N", 0.1611, 0.6615, 0.0149], ["N", 0.3352, 0.002, 0.0139], ["N", 0.1675, 0.1664, 0.0123], ["N", 0.3313, 0.4972, 0.0141], ["N", 0.4996, 0.8328, 0.0142], ["N", 0.4976, 0.3338, 0.014], ["N", 0.6675, 0.6635, 0.0117], ["N", 0.8357, 0.9981, 0.0136], ["N", 0.6696, 0.17, 0.013], ["N", 0.8346, 0.5005, 0.0138], ["N", 0.0007, 0.834, 0.0148], ["N", 0.0009, 0.3313, 0.0142], ["Ga", 0.1646, 0.6653, 0.0575], ["Ga", 0.3337, 0.0014, 0.0568], ["Ga", 0.1673, 0.167, 0.0558], ["Ga", 0.3326, 0.4983, 0.057], ["Ga", 0.4989, 0.8337, 0.0579], ["Ga", 0.4992, 0.3327, 0.0567], ["Ga", 0.6669, 0.6642, 0.057], ["Ga", 0.836, 0.0018, 0.0573], ["Ga", 0.6677, 0.1677, 0.0565], ["Ga", 0.8342, 0.5002, 0.0567], ["Ga", 0.9998, 0.8337, 0.0571], ["Ga", 0.0009, 0.3337, 0.0566], ["N", 0.0, 0.5, 0.0712], ["N", 0.1667, 0.8333, 0.0712], ["N", 0.0, 0.0, 0.0712], ["N", 0.1667, 0.3333, 0.0712], ["N", 0.3333, 0.6667, 0.0712], ["N", 0.3333, 0.1667, 0.0712], ["N", 0.5, 0.5, 0.0712], ["N", 0.6667, 0.8333, 0.0712], ["N", 0.5, 0.0, 0.0712], ["N", 0.6667, 0.3333, 0.0712], ["N", 0.8333, 0.6667, 0.0712], ["N", 0.8333, 0.1667, 0.0712], ["Ga", 0.0, 0.5, 0.1142], ["Ga", 0.1667, 0.8333, 0.1142], ["Ga", 0.0, 0.0, 0.1142], ["Ga", 0.1667, 0.3333, 0.1142], ["Ga", 0.3333, 0.6667, 0.1142], ["Ga", 0.3333, 0.1667, 0.1142], ["Ga", 0.5, 0.5, 0.1142], ["Ga", 0.6667, 0.8333, 0.1142], ["Ga", 0.5, 0.0, 0.1142], ["Ga", 0.6667, 0.3333, 0.1142], ["Ga", 0.8333, 0.6667, 0.1142], ["Ga", 0.8333, 0.1667, 0.1142], ["N", 0.1667, 0.6667, 0.1283], ["N", 0.3333, 1.0, 0.1283], ["N", 0.1667, 0.1667, 0.1283], ["N", 0.3333, 0.5, 0.1283], ["N", 0.5, 0.8333, 0.1283], ["N", 0.5, 0.3333, 0.1283], ["N", 0.6667, 0.6667, 0.1283], ["N", 0.8333, 1.0, 0.1283], ["N", 0.6667, 0.1667, 0.1283], ["N", 0.8333, 0.5, 0.1283], ["N", 0.0, 0.8333, 0.1283], ["N", 1.0, 0.3333, 0.1283], ["Ga", 0.1667, 0.6667, 0.1713], ["Ga", 0.3333, 1.0, 0.1713], ["Ga", 0.1667, 0.1667, 0.1713], ["Ga", 0.3333, 0.5, 0.1713], ["Ga", 0.5, 0.8333, 0.1713], ["Ga", 0.5, 0.3333, 0.1713], ["Ga", 0.6667, 0.6667, 0.1713], ["Ga", 0.8333, 1.0, 0.1713], ["Ga", 0.6667, 0.1667, 0.1713], ["Ga", 0.8333, 0.5, 0.1713], ["Ga", 0.0, 0.8333, 0.1713], ["Ga", 1.0, 0.3333, 0.1713], ["N", 0.0, 0.5, 0.1854], ["N", 0.1667, 0.8333, 0.1854], ["N", 0.0, 0.0, 0.1854], ["N", 0.1667, 0.3333, 0.1854], ["N", 0.3333, 0.6667, 0.1854], ["N", 0.3333, 0.1667, 0.1854], ["N", 0.5, 0.5, 0.1854], ["N", 0.6667, 0.8333, 0.1854], ["N", 0.5, 0.0, 0.1854], ["N", 0.6667, 0.3333, 0.1854], ["N", 0.8333, 0.6667, 0.1854], ["N", 0.8333, 0.1667, 0.1854], ["Ga", 0.0, 0.5, 0.2285], ["Ga", 0.1667, 0.8333, 0.2285], ["Ga", 0.0, 0.0, 0.2285], ["Ga", 0.1667, 0.3333, 0.2285], ["Ga", 0.3333, 0.6667, 0.2285], ["Ga", 0.3333, 0.1667, 0.2285], ["Ga", 0.5, 0.5, 0.2285], ["Ga", 0.6667, 0.8333, 0.2285], ["Ga", 0.5, 0.0, 0.2285], ["Ga", 0.6667, 0.3333, 0.2285], ["Ga", 0.8333, 0.6667, 0.2285], ["Ga", 0.8333, 0.1667, 0.2285], ["N", 0.1667, 0.6667, 0.2425], ["N", 0.3333, 1.0, 0.2425], ["N", 0.1667, 0.1667, 0.2425], ["N", 0.3333, 0.5, 0.2425], ["N", 0.5, 0.8333, 0.2425], ["N", 0.5, 0.3333, 0.2425], ["N", 0.6667, 0.6667, 0.2425], ["N", 0.8333, 1.0, 0.2425], ["N", 0.6667, 0.1667, 0.2425], ["N", 0.8333, 0.5, 0.2425], ["N", 0.0, 0.8333, 0.2425], ["N", 1.0, 0.3333, 0.2425], ["H", 0.3333, 1.0, 0.265], ["H", 0.1667, 0.1667, 0.265], ["H", 0.3333, 0.5, 0.265], ["H", 0.5, 0.8333, 0.265], ["H", 0.6667, 0.6667, 0.265], ["H", 0.6667, 0.1667, 0.265], ["H", 0.8333, 0.5, 0.265], ["H", 0.0, 0.8333, 0.265], ["H", 1.0, 0.3333, 0.265], ["Ti", 0.1401, 0.6583, 0.6817], ["O", 0.0828, 0.1595, 0.774], ["O", 0.9679, 0.2974, 0.815], ["O", 0.7945, 0.8692, 0.692], ["Ti", 0.5866, 0.7268, 0.8966], ["O", 0.5091, 0.3452, 0.7468], ["Zr", 0.5744, 0.9736, 0.8423], ["Zr", 0.4141, 0.6656, 0.7947], ["Ti", 0.6381, 0.6855, 0.6799], ["O", 0.2018, 0.5995, 0.7955], ["O", 0.9563, 0.1552, 0.8955], ["O", 0.5975, 0.9519, 0.7056], ["O", 0.8359, 0.1883, 0.662], ["O", 0.6809, 0.3606, 0.7869], ["O", 0.1614, 0.3995, 0.7513], ["O", 0.3954, 0.5454, 0.8307], ["Zr", 0.2914, 0.3152, 0.7547], ["O", 0.1048, 0.9919, 0.8935], ["O", 0.4954, 0.0308, 0.7539], ["O", 0.3663, 0.1905, 0.957], ["O", 0.4321, 0.5164, 0.7693], ["O", 0.5999, 0.8082, 0.6517], ["O", 0.3253, 0.16, 0.6579], ["O", 0.5666, 0.4187, 0.8361], ["O", 0.9722, 0.6589, 0.6982], ["O", 0.8256, 0.4358, 0.8577], ["Zr", 0.6423, 0.2376, 0.7487], ["O", 0.8357, 0.7295, 0.8549], ["Zr", 0.3098, 0.0336, 0.8785], ["O", 0.6856, 0.3556, 0.6603], ["O", 0.5066, 0.0402, 0.8776], ["O", 0.3232, 0.8304, 0.7022], ["O", 0.4663, 0.4919, 0.9575], ["Zr", 0.1854, 0.0655, 0.8034], ["Zr", 0.565, 0.4574, 0.7921], ["O", 0.0026, 0.0309, 0.8351], ["Zr", 0.8934, 0.1318, 0.789], ["O", 0.9716, 0.6622, 0.9065], ["Zr", 0.8415, 0.3657, 0.6839], ["O", 0.9826, 0.5951, 0.8183], ["O", 0.18, 0.8239, 0.9618], ["Ti", 0.1481, 0.55, 0.7528], ["O", 0.7935, 0.2244, 0.7172], ["Ti", 0.464, 0.8102, 0.6764], ["O", 0.1474, 0.4574, 0.9078], ["O", 0.675, 0.4437, 0.9052], ["O", 0.6433, 0.6952, 0.8025], ["Ti", 0.0456, 0.0195, 0.7409], ["O", 0.8815, 0.6763, 0.9585], ["O", 0.1613, 0.8722, 0.7946], ["Ti", 0.8673, 0.6033, 0.7361], ["Ti", 0.1773, 0.1842, 0.6797], ["Ti", 0.0583, 0.1094, 0.8734], ["O", 0.2503, 0.8889, 0.9106], ["Zr", 0.8396, 0.5003, 0.9342], ["O", 0.2976, 0.6778, 0.6558], ["Zr", 0.9735, 0.2868, 0.9293], ["O", 0.4623, 0.9776, 0.6558], ["O", 0.8139, 0.7099, 0.6545], ["O", 0.025, 0.9758, 0.9585], ["O", 0.931, 0.8206, 0.733], ["O", 0.6802, 0.1919, 0.8384], ["Ti", 0.1738, 0.7417, 0.815], ["O", 0.4891, 0.6891, 0.6989], ["Zr", 0.3575, 0.8405, 0.9386], ["Zr", 0.4113, 0.4174, 0.8576], ["O", 0.4114, 0.8351, 0.8183], ["O", 0.5038, 0.9919, 0.9596], ["Zr", 0.7928, 0.8471, 0.8297], ["O", 0.3026, 0.071, 0.8366], ["O", 0.3238, 0.706, 0.7508], ["O", 0.037, 0.1364, 0.71], ["O", 0.2223, 0.2564, 0.864], ["O", 0.1176, 0.5407, 0.7096], ["Zr", 0.0527, 0.8516, 0.9333], ["O", 0.8062, 0.3055, 0.9105], ["O", 0.862, 0.1564, 0.9601], ["O", 0.7348, 0.9939, 0.8153], ["O", 0.67, 0.5956, 0.7098], ["O", 0.3076, 0.6597, 0.9621], ["O", 0.2193, 0.0765, 0.755], ["O", 0.4382, 0.7403, 0.9133], ["O", 0.0054, 0.5061, 0.6563], ["Zr", 0.3078, 0.5208, 0.9321], ["O", 0.3245, 0.3087, 0.7073], ["Zr", 0.4973, 0.3522, 0.9339], ["O", 0.7231, 0.7783, 0.9179], ["Zr", 0.5361, 0.382, 0.7001], ["O", 0.1442, 0.8275, 0.6583], ["O", 0.1685, 0.3062, 0.6564], ["Zr", 0.7425, 0.7879, 0.7604], ["O", 0.9776, 0.5584, 0.7554], ["O", 0.9673, 0.4551, 0.9581], ["O", 0.7468, 0.6045, 0.7646], ["O", 0.1636, 0.3492, 0.9571], ["O", 0.5086, 0.1828, 0.7051], ["Ti", 0.4756, 0.8744, 0.7388], ["Zr", 0.9516, 0.6466, 0.8619], ["O", 0.7838, 0.2174, 0.7746], ["Zr", 0.8365, 0.3676, 0.8149], ["O", 0.4574, 0.5145, 0.8985], ["Zr", 0.9682, 0.8381, 0.6837], ["O", 0.575, 0.8209, 0.7634], ["O", 0.5287, 0.5068, 0.66], ["O", 0.6391, 0.8407, 0.8611], ["O", 0.1583, 0.9991, 0.7022], ["O", 0.8966, 0.8999, 0.7884], ["O", 0.4443, 0.235, 0.8924], ["O", 0.0293, 0.0171, 0.6562], ["O", 0.3483, 0.275, 0.7956], ["Zr", 0.8146, 0.0616, 0.7024], ["O", 0.1602, 0.7849, 0.8535], ["Zr", 0.3465, 0.0195, 0.6864], ["Zr", 0.6612, 0.2763, 0.8801], ["O", 0.6606, 0.3782, 0.9604], ["O", 0.8413, 0.0073, 0.7454], ["O", 0.7471, 0.4208, 0.7187]]}, "structure_after_r2scan": {"lattice_angstrom": [[9.567, 5.524, 0.0], [-9.567, 5.524, 0.0], [0.0, 0.0, 45.473]], "sites_fractional": [["Ga", 0.0019, 0.5027, 0.6167], ["Ga", 0.166, 0.8351, 0.6177], ["Ga", 0.0045, 0.0038, 0.617], ["Ga", 0.1685, 0.3339, 0.6171], ["Ga", 0.3309, 0.6688, 0.616], ["Ga", 0.3334, 0.1676, 0.617], ["Ga", 0.5033, 0.5012, 0.6195], ["Ga", 0.6628, 0.8335, 0.6138], ["Ga", 0.4984, 0.0007, 0.6164], ["Ga", 0.6671, 0.3365, 0.6191], ["Ga", 0.832, 0.6712, 0.6164], ["Ga", 0.8349, 0.168, 0.62], ["N", 0.1647, 0.6687, 0.6025], ["N", 0.3318, 0.0011, 0.6029], ["N", 0.1695, 0.1694, 0.6021], ["N", 0.3365, 0.5026, 0.6044], ["N", 0.496, 0.8348, 0.6013], ["N", 0.5016, 0.3349, 0.6041], ["N", 0.6638, 0.666, 0.6021], ["N", 0.8347, 0.0031, 0.6042], ["N", 0.6691, 0.1697, 0.6047], ["N", 0.8333, 0.5023, 0.604], ["N", 0.0011, 0.8358, 0.6027], ["N", 0.0003, 0.3337, 0.604], ["Ga", 0.1662, 0.6673, 0.5598], ["Ga", 0.3327, 0.9999, 0.5601], ["Ga", 0.1673, 0.167, 0.5597], ["Ga", 0.3345, 0.5003, 0.5606], ["Ga", 0.4989, 0.8336, 0.5591], ["Ga", 0.5005, 0.3338, 0.5606], ["Ga", 0.6659, 0.6657, 0.5597], ["Ga", 0.8343, 0.0014, 0.5604], ["Ga", 0.6675, 0.1675, 0.5609], ["Ga", 0.8331, 0.5002, 0.5605], ["Ga", 0.0005, 0.8338, 0.5601], ["Ga", 0.9999, 0.333, 0.5605], ["N", 0.0, 0.5, 0.5458], ["N", 0.1667, 0.8333, 0.5458], ["N", 0.0, 0.0, 0.5458], ["N", 0.1667, 0.3333, 0.5458], ["N", 0.3333, 0.6667, 0.5458], ["N", 0.3333, 0.1667, 0.5458], ["N", 0.5, 0.5, 0.5458], ["N", 0.6667, 0.8333, 0.5458], ["N", 0.5, 0.0, 0.5458], ["N", 0.6667, 0.3333, 0.5458], ["N", 0.8333, 0.6667, 0.5458], ["N", 0.8333, 0.1667, 0.5458], ["Ga", 0.0, 0.5, 0.5028], ["Ga", 0.1667, 0.8333, 0.5028], ["Ga", 0.0, 0.0, 0.5028], ["Ga", 0.1667, 0.3333, 0.5028], ["Ga", 0.3333, 0.6667, 0.5028], ["Ga", 0.3333, 0.1667, 0.5028], ["Ga", 0.5, 0.5, 0.5028], ["Ga", 0.6667, 0.8333, 0.5028], ["Ga", 0.5, 0.0, 0.5028], ["Ga", 0.6667, 0.3333, 0.5028], ["Ga", 0.8333, 0.6667, 0.5028], ["Ga", 0.8333, 0.1667, 0.5028], ["N", 0.1667, 0.6667, 0.4887], ["N", 0.3333, 1.0, 0.4887], ["N", 0.1667, 0.1667, 0.4887], ["N", 0.3333, 0.5, 0.4887], ["N", 0.5, 0.8333, 0.4887], ["N", 0.5, 0.3333, 0.4887], ["N", 0.6667, 0.6667, 0.4887], ["N", 0.8333, 1.0, 0.4887], ["N", 0.6667, 0.1667, 0.4887], ["N", 0.8333, 0.5, 0.4887], ["N", 0.0, 0.8333, 0.4887], ["N", 1.0, 0.3333, 0.4887], ["Ga", 0.1667, 0.6667, 0.4457], ["Ga", 0.3333, 1.0, 0.4457], ["Ga", 0.1667, 0.1667, 0.4457], ["Ga", 0.3333, 0.5, 0.4457], ["Ga", 0.5, 0.8333, 0.4457], ["Ga", 0.5, 0.3333, 0.4457], ["Ga", 0.6667, 0.6667, 0.4457], ["Ga", 0.8333, 1.0, 0.4457], ["Ga", 0.6667, 0.1667, 0.4457], ["Ga", 0.8333, 0.5, 0.4457], ["Ga", 0.0, 0.8333, 0.4457], ["Ga", 1.0, 0.3333, 0.4457], ["N", 0.0, 0.5, 0.4316], ["N", 0.1667, 0.8333, 0.4316], ["N", 0.0, 0.0, 0.4316], ["N", 0.1667, 0.3333, 0.4316], ["N", 0.3333, 0.6667, 0.4316], ["N", 0.3333, 0.1667, 0.4316], ["N", 0.5, 0.5, 0.4316], ["N", 0.6667, 0.8333, 0.4316], ["N", 0.5, 0.0, 0.4316], ["N", 0.6667, 0.3333, 0.4316], ["N", 0.8333, 0.6667, 0.4316], ["N", 0.8333, 0.1667, 0.4316], ["Ga", 0.0, 0.5, 0.3886], ["Ga", 0.1667, 0.8333, 0.3886], ["Ga", 0.0, 0.0, 0.3886], ["Ga", 0.1667, 0.3333, 0.3886], ["Ga", 0.3333, 0.6667, 0.3886], ["Ga", 0.3333, 0.1667, 0.3886], ["Ga", 0.5, 0.5, 0.3886], ["Ga", 0.6667, 0.8333, 0.3886], ["Ga", 0.5, 0.0, 0.3886], ["Ga", 0.6667, 0.3333, 0.3886], ["Ga", 0.8333, 0.6667, 0.3886], ["Ga", 0.8333, 0.1667, 0.3886], ["N", 0.1667, 0.6667, 0.3745], ["N", 0.3333, 1.0, 0.3745], ["N", 0.1667, 0.1667, 0.3745], ["N", 0.3333, 0.5, 0.3745], ["N", 0.5, 0.8333, 0.3745], ["N", 0.5, 0.3333, 0.3745], ["N", 0.6667, 0.6667, 0.3745], ["N", 0.8333, 1.0, 0.3745], ["N", 0.6667, 0.1667, 0.3745], ["N", 0.8333, 0.5, 0.3745], ["N", 0.0, 0.8333, 0.3745], ["N", 1.0, 0.3333, 0.3745], ["H", 0.3333, 1.0, 0.352], ["H", 0.1667, 0.1667, 0.352], ["H", 0.3333, 0.5, 0.352], ["H", 0.5, 0.8333, 0.352], ["H", 0.6667, 0.6667, 0.352], ["H", 0.6667, 0.1667, 0.352], ["H", 0.8333, 0.5, 0.352], ["H", 0.0, 0.8333, 0.352], ["H", 1.0, 0.3333, 0.352], ["Ga", 0.9965, 0.492, 0.9986], ["Ga", 0.1673, 0.8301, 0.0023], ["Ga", 0.0042, 0.9976, 0.9979], ["Ga", 0.1638, 0.3298, 0.9972], ["Ga", 0.3277, 0.6599, 0.0023], ["Ga", 0.3354, 0.166, 0.9972], ["Ga", 0.4936, 0.495, 0.9982], ["Ga", 0.6673, 0.8321, 0.0058], ["Ga", 0.5029, 0.0024, 0.0001], ["Ga", 0.6659, 0.3374, 0.9999], ["Ga", 0.8422, 0.6684, 0.9981], ["Ga", 0.8352, 0.166, 0.9985], ["N", 0.1615, 0.6595, 0.0148], ["N", 0.3356, 0.001, 0.014], ["N", 0.1685, 0.1665, 0.0123], ["N", 0.3308, 0.4952, 0.014], ["N", 0.4988, 0.8305, 0.0144], ["N", 0.4983, 0.3336, 0.014], ["N", 0.6674, 0.6627, 0.0115], ["N", 0.836, 0.9977, 0.0135], ["N", 0.6691, 0.1697, 0.013], ["N", 0.8348, 0.5004, 0.0139], ["N", 0.0014, 0.8328, 0.0149], ["N", 0.0011, 0.3302, 0.014], ["Ga", 0.1646, 0.6649, 0.0573], ["Ga", 0.3337, 0.0014, 0.0567], ["Ga", 0.1676, 0.1674, 0.0557], ["Ga", 0.3323, 0.498, 0.0567], ["Ga", 0.4987, 0.8333, 0.0578], ["Ga", 0.4993, 0.3328, 0.0565], ["Ga", 0.6669, 0.6639, 0.0567], ["Ga", 0.836, 0.0018, 0.0571], ["Ga", 0.6677, 0.168, 0.0564], ["Ga", 0.8341, 0.5002, 0.0566], ["Ga", 0.9999, 0.8335, 0.0571], ["Ga", 0.0011, 0.3337, 0.0564], ["N", 0.0, 0.5, 0.0712], ["N", 0.1667, 0.8333, 0.0712], ["N", 0.0, 0.0, 0.0712], ["N", 0.1667, 0.3333, 0.0712], ["N", 0.3333, 0.6667, 0.0712], ["N", 0.3333, 0.1667, 0.0712], ["N", 0.5, 0.5, 0.0712], ["N", 0.6667, 0.8333, 0.0712], ["N", 0.5, 0.0, 0.0712], ["N", 0.6667, 0.3333, 0.0712], ["N", 0.8333, 0.6667, 0.0712], ["N", 0.8333, 0.1667, 0.0712], ["Ga", 0.0, 0.5, 0.1142], ["Ga", 0.1667, 0.8333, 0.1142], ["Ga", 0.0, 0.0, 0.1142], ["Ga", 0.1667, 0.3333, 0.1142], ["Ga", 0.3333, 0.6667, 0.1142], ["Ga", 0.3333, 0.1667, 0.1142], ["Ga", 0.5, 0.5, 0.1142], ["Ga", 0.6667, 0.8333, 0.1142], ["Ga", 0.5, 0.0, 0.1142], ["Ga", 0.6667, 0.3333, 0.1142], ["Ga", 0.8333, 0.6667, 0.1142], ["Ga", 0.8333, 0.1667, 0.1142], ["N", 0.1667, 0.6667, 0.1283], ["N", 0.3333, 1.0, 0.1283], ["N", 0.1667, 0.1667, 0.1283], ["N", 0.3333, 0.5, 0.1283], ["N", 0.5, 0.8333, 0.1283], ["N", 0.5, 0.3333, 0.1283], ["N", 0.6667, 0.6667, 0.1283], ["N", 0.8333, 1.0, 0.1283], ["N", 0.6667, 0.1667, 0.1283], ["N", 0.8333, 0.5, 0.1283], ["N", 0.0, 0.8333, 0.1283], ["N", 1.0, 0.3333, 0.1283], ["Ga", 0.1667, 0.6667, 0.1713], ["Ga", 0.3333, 1.0, 0.1713], ["Ga", 0.1667, 0.1667, 0.1713], ["Ga", 0.3333, 0.5, 0.1713], ["Ga", 0.5, 0.8333, 0.1713], ["Ga", 0.5, 0.3333, 0.1713], ["Ga", 0.6667, 0.6667, 0.1713], ["Ga", 0.8333, 1.0, 0.1713], ["Ga", 0.6667, 0.1667, 0.1713], ["Ga", 0.8333, 0.5, 0.1713], ["Ga", 0.0, 0.8333, 0.1713], ["Ga", 1.0, 0.3333, 0.1713], ["N", 0.0, 0.5, 0.1854], ["N", 0.1667, 0.8333, 0.1854], ["N", 0.0, 0.0, 0.1854], ["N", 0.1667, 0.3333, 0.1854], ["N", 0.3333, 0.6667, 0.1854], ["N", 0.3333, 0.1667, 0.1854], ["N", 0.5, 0.5, 0.1854], ["N", 0.6667, 0.8333, 0.1854], ["N", 0.5, 0.0, 0.1854], ["N", 0.6667, 0.3333, 0.1854], ["N", 0.8333, 0.6667, 0.1854], ["N", 0.8333, 0.1667, 0.1854], ["Ga", 0.0, 0.5, 0.2285], ["Ga", 0.1667, 0.8333, 0.2285], ["Ga", 0.0, 0.0, 0.2285], ["Ga", 0.1667, 0.3333, 0.2285], ["Ga", 0.3333, 0.6667, 0.2285], ["Ga", 0.3333, 0.1667, 0.2285], ["Ga", 0.5, 0.5, 0.2285], ["Ga", 0.6667, 0.8333, 0.2285], ["Ga", 0.5, 0.0, 0.2285], ["Ga", 0.6667, 0.3333, 0.2285], ["Ga", 0.8333, 0.6667, 0.2285], ["Ga", 0.8333, 0.1667, 0.2285], ["N", 0.1667, 0.6667, 0.2425], ["N", 0.3333, 1.0, 0.2425], ["N", 0.1667, 0.1667, 0.2425], ["N", 0.3333, 0.5, 0.2425], ["N", 0.5, 0.8333, 0.2425], ["N", 0.5, 0.3333, 0.2425], ["N", 0.6667, 0.6667, 0.2425], ["N", 0.8333, 1.0, 0.2425], ["N", 0.6667, 0.1667, 0.2425], ["N", 0.8333, 0.5, 0.2425], ["N", 0.0, 0.8333, 0.2425], ["N", 1.0, 0.3333, 0.2425], ["H", 0.3333, 1.0, 0.265], ["H", 0.1667, 0.1667, 0.265], ["H", 0.3333, 0.5, 0.265], ["H", 0.5, 0.8333, 0.265], ["H", 0.6667, 0.6667, 0.265], ["H", 0.6667, 0.1667, 0.265], ["H", 0.8333, 0.5, 0.265], ["H", 0.0, 0.8333, 0.265], ["H", 1.0, 0.3333, 0.265], ["Ti", 0.1552, 0.6604, 0.6826], ["O", 0.1032, 0.1676, 0.7743], ["O", 0.9928, 0.3049, 0.8168], ["O", 0.808, 0.8657, 0.6941], ["Ti", 0.5777, 0.7154, 0.8943], ["O", 0.5267, 0.3436, 0.7484], ["Zr", 0.6014, 0.986, 0.8415], ["Zr", 0.4397, 0.6647, 0.7958], ["Ti", 0.6494, 0.6841, 0.6805], ["O", 0.2304, 0.6017, 0.7975], ["O", 0.951, 0.1417, 0.8969], ["O", 0.6136, 0.9511, 0.7068], ["O", 0.8414, 0.1826, 0.6618], ["O", 0.6987, 0.3633, 0.7889], ["O", 0.1868, 0.4087, 0.7526], ["O", 0.4294, 0.538, 0.8311], ["Zr", 0.3138, 0.3192, 0.7549], ["O", 0.113, 0.9947, 0.8945], ["O", 0.5295, 0.0381, 0.7576], ["O", 0.372, 0.189, 0.9575], ["O", 0.4543, 0.5186, 0.7704], ["O", 0.6159, 0.8135, 0.6529], ["O", 0.3377, 0.1637, 0.6583], ["O", 0.5781, 0.3922, 0.8394], ["O", 0.9958, 0.6683, 0.7004], ["O", 0.8444, 0.4549, 0.8566], ["Zr", 0.6609, 0.2438, 0.7497], ["O", 0.8703, 0.7479, 0.8552], ["Zr", 0.3168, 0.0255, 0.8776], ["O", 0.6843, 0.3491, 0.6607], ["O", 0.5161, 0.0524, 0.8734], ["O", 0.3395, 0.8363, 0.7029], ["O", 0.461, 0.4846, 0.9574], ["Zr", 0.1875, 0.0674, 0.8031], ["Zr", 0.5784, 0.4516, 0.7945], ["O", 0.0109, 0.0472, 0.8355], ["Zr", 0.9171, 0.1452, 0.7894], ["O", 0.9837, 0.6678, 0.907], ["Zr", 0.8424, 0.3537, 0.6828], ["O", 0.0244, 0.61, 0.8205], ["O", 0.1847, 0.8201, 0.9624], ["Ti", 0.1714, 0.5575, 0.7545], ["O", 0.8058, 0.2211, 0.7172], ["Ti", 0.4775, 0.812, 0.6774], ["O", 0.1338, 0.4624, 0.9095], ["O", 0.6772, 0.4502, 0.905], ["O", 0.6703, 0.7003, 0.8038], ["Ti", 0.064, 0.0235, 0.7399], ["O", 0.8858, 0.6783, 0.9584], ["O", 0.2011, 0.8903, 0.798], ["Ti", 0.8885, 0.6031, 0.7371], ["Ti", 0.1901, 0.1885, 0.6797], ["Ti", 0.0667, 0.1137, 0.8747], ["O", 0.2629, 0.8998, 0.9126], ["Zr", 0.8416, 0.5028, 0.9333], ["O", 0.3097, 0.6807, 0.6565], ["Zr", 0.9632, 0.2815, 0.9282], ["O", 0.4765, 0.9813, 0.6565], ["O", 0.826, 0.7069, 0.6556], ["O", 0.0306, 0.976, 0.9593], ["O", 0.9501, 0.8229, 0.7342], ["O", 0.7133, 0.2049, 0.8382], ["Ti", 0.2142, 0.7566, 0.8167], ["O", 0.4993, 0.6877, 0.6992], ["Zr", 0.3607, 0.8332, 0.9388], ["Zr", 0.4089, 0.3877, 0.8581], ["O", 0.4336, 0.8372, 0.8196], ["O", 0.5069, 0.9797, 0.9605], ["Zr", 0.8139, 0.8565, 0.8306], ["O", 0.2848, 0.1087, 0.8418], ["O", 0.3449, 0.7194, 0.7534], ["O", 0.0528, 0.1448, 0.7101], ["O", 0.2132, 0.2835, 0.8719], ["O", 0.1482, 0.556, 0.7115], ["Zr", 0.063, 0.8568, 0.9336], ["O", 0.8063, 0.3113, 0.9084], ["O", 0.8539, 0.1556, 0.9598], ["O", 0.7519, 0.9976, 0.813], ["O", 0.6753, 0.5889, 0.7099], ["O", 0.312, 0.6521, 0.9618], ["O", 0.2342, 0.0786, 0.7556], ["O", 0.4304, 0.7306, 0.9109], ["O", 0.0105, 0.5034, 0.6581], ["Zr", 0.3009, 0.5113, 0.9304], ["O", 0.3414, 0.3095, 0.7077], ["Zr", 0.4986, 0.3506, 0.9334], ["O", 0.7017, 0.7633, 0.9187], ["Zr", 0.5501, 0.3805, 0.6988], ["O", 0.1571, 0.8315, 0.659], ["O", 0.1795, 0.3105, 0.6568], ["Zr", 0.7702, 0.7926, 0.7621], ["O", 0.9958, 0.5575, 0.7581], ["O", 0.96, 0.4512, 0.9587], ["O", 0.7663, 0.6049, 0.7646], ["O", 0.1598, 0.3436, 0.9564], ["O", 0.5196, 0.1795, 0.7066], ["Ti", 0.4997, 0.8797, 0.7407], ["Zr", 0.9824, 0.662, 0.8623], ["O", 0.8202, 0.2417, 0.7743], ["Zr", 0.8688, 0.3829, 0.8148], ["O", 0.4537, 0.5043, 0.8976], ["Zr", 0.9819, 0.8383, 0.6839], ["O", 0.5967, 0.8172, 0.7638], ["O", 0.5389, 0.5063, 0.6601], ["O", 0.6578, 0.8499, 0.8611], ["O", 0.1693, 0.0034, 0.7027], ["O", 0.9292, 0.9036, 0.7898], ["O", 0.4439, 0.236, 0.8918], ["O", 0.0384, 0.0194, 0.6569], ["O", 0.3636, 0.2776, 0.7968], ["Zr", 0.8304, 0.0605, 0.7029], ["O", 0.1972, 0.8109, 0.855], ["Zr", 0.359, 0.0205, 0.6865], ["Zr", 0.6658, 0.2948, 0.8756], ["O", 0.663, 0.3828, 0.9603], ["O", 0.8634, 0.0105, 0.7463], ["O", 0.7665, 0.4233, 0.7186]]}, "definitions": "The barrier for holes is the channel's valence edge less the insulator's, and that for electrons is the insulator's conduction edge less the channel's. By our own rule, the glass's valence edge passes over one filled level for every 20 anions, which in oxides usually puts it 0.2 to 0.7 eV under the highest, and with nitrogen can put it further. Its conduction edge passes over up to as many empty levels that are spread over fewer than ten atoms.", "run_times": ["r²SCAN and HSE06 on the channel's crystal (4 atoms): 11 s on 16 vCPUs (Intel Xeon).", "melt, quench and vibrations of the glass with PET-MAD, 6 runs (99 atoms): 1,515 to 1,631 s each on 4 vCPUs (AMD EPYC).", "r²SCAN relaxation of the glass in the DFT code, 6 runs (99 atoms): 95 to 451 s each on 16 vCPUs (AMD EPYC, Intel Xeon).", "levels of the glass in the DFT code, once with HSE06 and twice with dielectric-dependent PBE0, 6 runs (99 atoms): 178 to 382 s each on 16 vCPUs (AMD EPYC, Intel Xeon).", "melt and quench of the insulator on the channel with PET-MAD, 10 runs (285 atoms): 731 to 1,541 s each on 16 vCPUs (AMD EPYC, Intel Xeon).", "r²SCAN relaxation of the stack in the DFT code, 10 runs (375 atoms): 369 to 845 s each on 16 vCPUs (AMD EPYC, Intel Xeon)."]}